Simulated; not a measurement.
{"formula": "KMo2O2(PO4)(P2O7)", "space_group": "C2/c", "property": "surface energy and band edges", "of": {"face": "(0 1 0)", "terminations": ["2 O, with O at 0.19 Å, 2 K at 0.34 Å and 2 P at 0.98 Å beneath it as cut", "2 O, with O at 0.19 Å and 2 P at 0.98 Å beneath it as cut"]}, "method": {"name": "r²SCAN+U (U = 2.7 eV on Mo) on a slab", "program": "dft"}, "notes": ["The cut isn't flat, but goes round some atoms.", "The cut breaks 10.4 K–O (2.72 to 3.57 Å) and 5.2 Mo–O (2.30 Å) bonds per nm², besides 2.6 K–O (3.63 Å) contacts, for the two new faces together.", "The slab's two sides differ, so its energy and stress are their means, and any pair of numbers is in the order of the terminations.", "With a U, the d or f electrons at a face may have several states, and no other was sought.", "The slab is bare and stoichiometric. A learned potential (PET-OMat) chose its cut.", "The remaining notes are on the crystal's structure and ground state.", "The gap in r²SCAN+U may be too narrow, but a U on Mo or W can also open a gap in a crystal that is really a metal.", "r²SCAN+U can choose the wrong magnetic order, or give one to a crystal that really has none.", "A U can give moments to a compound with one d electron that really has none, as it does the metal SrVO₃, and VO₂, whose ions really pair."], "caution": "Some of these results are doubtful; see the notes after them.", "structure": {"cell": {"a": 10.799, "b": 14.078, "c": 8.886, "beta": 126.53}, "sites": [["K", "4c", 0.25, 0.25, 0], ["Mo", "8f", 0.2453, 0.0804, 0.671], ["P", "4e", 0, 0.9892, 0.25], ["P", "8f", 0.0572, 0.2955, 0.4391], ["O", "4e", 0, 0.2393, 0.25], ["O", "8f", 0.0522, 0.0515, 0.4188], ["O", "8f", 0.0872, 0.3429, 0.0986], ["O", "8f", 0.1255, 0.2258, 0.5965], ["O", "8f", 0.1337, 0.0746, 0.7926], ["O", "8f", 0.1713, 0.3701, 0.4655], ["O", "8f", 0.1748, 0.4732, 0.7698]], "relaxed_in": "r²SCAN+U (U = 2.7 eV on Mo)", "starting_structure": "a measured one from the Crystallography Open Database", "slab": {"atoms": 114, "thickness_A": 21.1, "surface_cell": {"a": 8.89, "b": 9.02, "gamma": 105.8}}}, "values": {"mean_surface_energy_J_per_m2": null, "ionisation_energy_eV": null, "electron_affinity_eV": null}, "ground_state": {"method": "r²SCAN+U", "program": "dft", "energy_above_hull_meV_per_atom": 0, "magnetic_order": "ferromagnetic", "kind_of_order_is_decided_in_this_method": false}, "notes_on_the_results": {"notes": ["Those differ slightly, which adds to the error of any difference between the runs, and can by itself fail a check.", "As cut, the slab has an electric field inside, from a polar cut or from charge that passes between its sides, and it wasn't relaxed. Another termination of this face needn't have one. Such a field tilts a slab's levels, and makes its energy depend on its thickness. So its figures are unreliable, and none is given as a value.", "The remaining notes are on the crystal's structure and ground state.", "The magnetic order is undecided, since the lowest states are too close to rank with confidence.", "The gap depends on the order: in r²SCAN+U and on the same k-points, another state, with opposed spins and no net moment, has a gap that is 0.13 eV wider."], "on_the_method": {"known_error": "None applies, since it gives no value."}}, "run_times": {"this_property": ["The learned potential PET-OMat, first guess at the structure, which DFT may not use (38 atoms): 10 s on 4 vCPUs (Intel Xeon).", "The learned potential PET-OMat, screening and relaxations of candidate slabs, 6 runs: from 9 s (at most 96 atoms) to 16 min (at most 200 atoms, 9 faces) on 16 vCPUs, summing to 39 min.", "r²SCAN+U relaxation in a fixed cell, 5 runs (spin-polarised): from 79 s (76 atoms, 4 k-points, cell with vacuum, 9 steps) to 13 min (114 atoms, 4 k-points, cell with vacuum, 12 steps) on 16 vCPUs, summing to 26 min.", "r²SCAN+U single point, 11 runs (spin-polarised): from 13 s (38 atoms, 20 k-points) to 5.7 min (114 atoms, 9 k-points, cell with vacuum) on 16 vCPUs, summing to 21 min.", "r²SCAN+U single point (152 atoms, 36 k-points, spin-polarised, cell with vacuum): 20 min on 32 vCPUs (AMD EPYC).", "r²SCAN+U single point with band energies, 2 runs (spin-polarised): 13 s (38 atoms, 16 k-points, bands at 1 k-point) and 4.7 min (114 atoms, 9 k-points, bands at 17 k-points, cell with vacuum) on 16 vCPUs.", "HSE06 single point with band energies (38 atoms, 16 k-points, bands at 3 k-points, spin-polarised): 96 s on 16 vCPUs (Intel Xeon).", "HSE06 single point with band energies (38 atoms, 16 k-points, bands at 3 k-points, spin-polarised): 65 s on 32 vCPUs (AMD EPYC).", "PBEsol+U single point, 2 runs (38 atoms, 4 k-points, spin-polarised): 12 to 16 s each on 4 vCPUs (AMD EPYC).", "PBEsol+U search for the lowest filling of the orbitals (38 atoms, 4 k-points, spin-polarised, light settings): 60 s on 4 vCPUs (AMD EPYC).", "HSE06 single point (76 atoms, 4 k-points, spin-polarised, cell with vacuum): 52 min on 32 vCPUs (Intel Xeon).", "r²SCAN+U single point, 3 runs (spin-polarised, cell with vacuum): from 13 min (152 atoms, 4 k-points) to 70 min (114 atoms, 9 k-points) on 32 vCPUs (AMD EPYC), summing to 2.2 h.", "r²SCAN+U single point, with its SCF unconverged (114 atoms, 9 k-points, spin-polarised, cell with vacuum): 40 min on 16 vCPUs (AMD EPYC).", "r²SCAN+U single point, with its SCF unconverged (114 atoms, 42 k-points, spin-polarised, cell with vacuum): 2.7 h on 32 vCPUs (Intel Xeon).", "r²SCAN+U single point, out of memory (114 atoms, 42 k-points, spin-polarised, cell with vacuum): 27 s on 32 vCPUs (Intel Xeon).", "Together these used 233 vCPU-hours.", "These runs were for 4 cuts of its faces together."]}}